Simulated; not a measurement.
{"formula": "AgIn12Bi6", "space_group": "R-3", "property": "Bader charges", "method": {"name": "r²SCAN+rVV10, with Bader's analysis of the density", "program": "our DFT code", "known_error": "In our tests on over 100 crystals, our DFT code's and VASP's mean charges of an element differed by 0.01 e in the median, and by about 0.3 e at most, in perchlorates, where our DFT code's match a calculation with all the electrons."}, "notes": ["Sites are numbered by element in the order of the structure's list, and are given only where an element's atoms differ by 0.05 e or more.", "A Bader charge is not an oxidation state: in a salt it's usually smaller, and in an alloy it also counts how the atoms share the space.", "Our own script averages the atoms' charges, and gives any maximum of the density on a bond between two like atoms of a non-metal or metalloid to those atoms.", "Electrons between the atoms, as in an electride, count as an atom's unless the density has a maximum there.", "The values leave out spin–orbit coupling."], "caution": "The crystal's structure or ground state is in some doubt; see the notes after the results.", "values": {"mean_charges_e": {"Ag": -0.14, "In": 0.14, "Bi": -0.25}, "charges_of_unlike_sites_e": {"In1": 0.18, "In2": 0.09}, "mean_basin_volumes_Å3": {"Ag": 21.6, "In": 27.0, "Bi": 34.3}}, "structure": {"cell": {"a": 11.411, "c": 14.656}, "sites": [["Ag", "3a", 0, 0, 0], ["In", "18f", 0.0789, 0.2256, 0.7396], ["In", "18f", 0.1232, 0.9206, 0.4128], ["Bi", "18f", 0.0967, 0.4986, 0.7794]], "relaxed_in": "r²SCAN+rVV10", "starting_structure": "a calculated one from the Alexandria database"}, "ground_state": {"method": "r²SCAN+rVV10", "program": "our DFT code", "energy_above_hull_meV_per_atom": 89, "magnetic_order": "none"}, "notes_on_the_results": {"notes": ["The remaining notes are on the crystal's structure and ground state.", "The crystal's relaxation moved far from the starting structure."]}, "run_times": {"this_property": ["Our DFT code, r²SCAN+rVV10 single point with Bader charges (19 atoms, 196 k-points): 48 s on 16 vCPUs (Intel Xeon)."]}}